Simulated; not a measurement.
{"series": "dissociative adsorption, as the face changes (reaction: SbH₃(g) → SbH₂* + H*; crystal: Ge; cover of the other sites: none)", "what_changes": "the face", "about": "These values are gathered from the members' own records, and the series may have further members that aren't given here. A pair of members is compared in the methods that have both. The methods disagree on it if two put it in opposite orders, each by more than any stated margin, and it's otherwise too close to tell if one is within that margin. Signs are counted likewise. A percentage is null where the mean size is within the margin. Agreement between methods doesn't show that they're right.", "quantities": [{"quantity": "the barrier from the lowest earlier minimum on the surface to the saddle, in eV", "methods_and_checks": ["Plane-wave PAW DFT on slabs in the DFT code, with no zero-point terms. A learned potential proposed the structures, r²SCAN+rVV10 converged them, and any other method is a single point on those. This sort of step missed our check against measurements. Against 3 measured activation energies of hydrides' and HCl's sticking on Si(001) and Ge(001), with zero-point terms added and the lowest of our mechanisms for each, r²SCAN+rVV10 was off by 0.33 eV on average (98% of their mean size), and too low in each. On the same structures the error was 0.26 eV (77%) in HSE06-D3(BJ), 0.21 eV (62%) in rev-vdW-DF2, 0.19 eV (57%) in RPBE. An apparent activation energy of sticking is only a rough measure of the saddle's energy from the gas. RPBE has no dispersion term, so can put a state that dispersion binds, as it does a large adsorbed molecule, far too high. The methods' agreement is therefore also counted without it."], "members": [{"member": "(001)-2×1, at the two atoms of one dimer (bare Ge and bare Ge)", "note": "Its own record lists a doubt.", "r²SCAN+rVV10": 0.61, "HSE06-D3(BJ)": 0.69, "rev-vdW-DF2": 0.62, "RPBE": 0.61}, {"member": "(111)-2×2 with adatoms, at an adatom and the nearest rest atom (bare Ge and bare Ge)", "note": "Its own record lists a doubt.", "r²SCAN+rVV10": 0.28, "HSE06-D3(BJ)": 0.34, "rev-vdW-DF2": 0.35, "RPBE": 0.29}], "agreement": {"margin": 0.03, "all methods but RPBE": {"on_each_member's_sign": {"agree": 2, "disagree": 0}, "on_each_pair's_order": {"agree": 1, "disagree": 0}}, "all methods": {"on_each_member's_sign": {"agree": 2, "disagree": 0}, "on_each_pair's_order": {"agree": 1, "disagree": 0}}, "HSE06-D3(BJ) against r²SCAN+rVV10": {"on_each_member's_sign": {"agree": 2, "disagree": 0}, "on_each_pair's_order": {"agree": 1, "disagree": 0}, "mean_difference": 0.07, "mean_absolute_difference_as_percent_of_the_mean_size": 15.7, "mean_absolute_difference_in_changes_between_members_as_percent_of_their_mean_size": 6.1}, "rev-vdW-DF2 against r²SCAN+rVV10": {"on_each_member's_sign": {"agree": 2, "disagree": 0}, "on_each_pair's_order": {"agree": 1, "disagree": 0}, "mean_difference": 0.04, "mean_absolute_difference_as_percent_of_the_mean_size": 9.0, "mean_absolute_difference_in_changes_between_members_as_percent_of_their_mean_size": 18.2}, "RPBE against r²SCAN+rVV10": {"on_each_member's_sign": {"agree": 2, "disagree": 0}, "on_each_pair's_order": {"agree": 1, "disagree": 0}, "mean_difference": 0.005, "mean_absolute_difference_as_percent_of_the_mean_size": 1.1, "mean_absolute_difference_in_changes_between_members_as_percent_of_their_mean_size": 3.0}}}, {"quantity": "the largest rise on the whole way from the reactants to the products, any desorption included, in eV", "methods_and_checks": ["Plane-wave PAW DFT on slabs in the DFT code, with no zero-point terms. A learned potential proposed the structures, r²SCAN+rVV10 converged them, and any other method is a single point on those. This sort of step missed our check against measurements. Against 3 measured activation energies of hydrides' and HCl's sticking on Si(001) and Ge(001), with zero-point terms added and the lowest of our mechanisms for each, r²SCAN+rVV10 was off by 0.33 eV on average (98% of their mean size), and too low in each. On the same structures the error was 0.26 eV (77%) in HSE06-D3(BJ), 0.21 eV (62%) in rev-vdW-DF2, 0.19 eV (57%) in RPBE. An apparent activation energy of sticking is only a rough measure of the saddle's energy from the gas. RPBE has no dispersion term, so can put a state that dispersion binds, as it does a large adsorbed molecule, far too high. The methods' agreement is therefore also counted without it."], "members": [{"member": "(001)-2×1, at the two atoms of one dimer (bare Ge and bare Ge)", "note": "Its own record lists a doubt.", "r²SCAN+rVV10": 0.61, "HSE06-D3(BJ)": 0.69, "rev-vdW-DF2": 0.62, "RPBE": 0.61}, {"member": "(111)-2×2 with adatoms, at an adatom and the nearest rest atom (bare Ge and bare Ge)", "note": "Its own record lists a doubt.", "r²SCAN+rVV10": 0.28, "HSE06-D3(BJ)": 0.34, "rev-vdW-DF2": 0.35, "RPBE": 0.43}], "agreement": {"margin": 0.03, "all methods but RPBE": {"on_each_member's_sign": {"agree": 2, "disagree": 0}, "on_each_pair's_order": {"agree": 1, "disagree": 0}}, "all methods": {"on_each_member's_sign": {"agree": 2, "disagree": 0}, "on_each_pair's_order": {"agree": 1, "disagree": 0}}, "HSE06-D3(BJ) against r²SCAN+rVV10": {"on_each_member's_sign": {"agree": 2, "disagree": 0}, "on_each_pair's_order": {"agree": 1, "disagree": 0}, "mean_difference": 0.07, "mean_absolute_difference_as_percent_of_the_mean_size": 15.7, "mean_absolute_difference_in_changes_between_members_as_percent_of_their_mean_size": 6.1}, "rev-vdW-DF2 against r²SCAN+rVV10": {"on_each_member's_sign": {"agree": 2, "disagree": 0}, "on_each_pair's_order": {"agree": 1, "disagree": 0}, "mean_difference": 0.04, "mean_absolute_difference_as_percent_of_the_mean_size": 9.0, "mean_absolute_difference_in_changes_between_members_as_percent_of_their_mean_size": 18.2}, "RPBE against r²SCAN+rVV10": {"on_each_member's_sign": {"agree": 2, "disagree": 0}, "on_each_pair's_order": {"agree": 1, "disagree": 0}, "mean_difference": 0.075, "mean_absolute_difference_as_percent_of_the_mean_size": 16.9, "mean_absolute_difference_in_changes_between_members_as_percent_of_their_mean_size": 45.5}}}, {"quantity": "the saddle's energy from the gas, in eV", "methods_and_checks": ["Plane-wave PAW DFT on slabs in the DFT code, with no zero-point terms. A learned potential proposed the structures, r²SCAN+rVV10 converged them, and any other method is a single point on those. This sort of step missed our check against measurements. Against 3 measured activation energies of hydrides' and HCl's sticking on Si(001) and Ge(001), with zero-point terms added and the lowest of our mechanisms for each, r²SCAN+rVV10 was off by 0.33 eV on average (98% of their mean size), and too low in each. On the same structures the error was 0.26 eV (77%) in HSE06-D3(BJ), 0.21 eV (62%) in rev-vdW-DF2, 0.19 eV (57%) in RPBE. An apparent activation energy of sticking is only a rough measure of the saddle's energy from the gas. RPBE has no dispersion term, so can put a state that dispersion binds, as it does a large adsorbed molecule, far too high. The methods' agreement is therefore also counted without it."], "members": [{"member": "(001)-2×1, at the two atoms of one dimer (bare Ge and bare Ge)", "note": "Its own record lists a doubt.", "r²SCAN+rVV10": -0.22, "HSE06-D3(BJ)": -0.33, "rev-vdW-DF2": -0.01, "RPBE": 0.42}, {"member": "(111)-2×2 with adatoms, at an adatom and the nearest rest atom (bare Ge and bare Ge)", "note": "Its own record lists a doubt.", "r²SCAN+rVV10": -0.05, "HSE06-D3(BJ)": -0.16, "rev-vdW-DF2": 0.04, "RPBE": 0.43}], "agreement": {"margin": 0.03, "all methods but RPBE": {"on_each_member's_sign": {"agree": 0, "disagree": 1, "too_close_to_tell": 1}, "on_each_pair's_order": {"agree": 1, "disagree": 0}}, "all methods": {"on_each_member's_sign": {"agree": 0, "disagree": 2}, "on_each_pair's_order": {"agree": 0, "disagree": 0, "too_close_to_tell": 1}}, "HSE06-D3(BJ) against r²SCAN+rVV10": {"on_each_member's_sign": {"agree": 2, "disagree": 0}, "on_each_pair's_order": {"agree": 1, "disagree": 0}, "mean_difference": -0.11, "mean_absolute_difference_as_percent_of_the_mean_size": 81.5, "mean_absolute_difference_in_changes_between_members_as_percent_of_their_mean_size": 0.0}, "rev-vdW-DF2 against r²SCAN+rVV10": {"on_each_member's_sign": {"agree": 0, "disagree": 1, "too_close_to_tell": 1}, "on_each_pair's_order": {"agree": 1, "disagree": 0}, "mean_difference": 0.15, "mean_absolute_difference_as_percent_of_the_mean_size": 111.1, "mean_absolute_difference_in_changes_between_members_as_percent_of_their_mean_size": 70.6}, "RPBE against r²SCAN+rVV10": {"on_each_member's_sign": {"agree": 0, "disagree": 2}, "on_each_pair's_order": {"agree": 0, "disagree": 0, "too_close_to_tell": 1}, "mean_difference": 0.56, "mean_absolute_difference_as_percent_of_the_mean_size": 414.8, "mean_absolute_difference_in_changes_between_members_as_percent_of_their_mean_size": 94.1}}}, {"quantity": "the adsorption energy, in eV", "methods_and_checks": ["Plane-wave PAW DFT on slabs in the DFT code, with no zero-point terms. A learned potential proposed the structures, r²SCAN+rVV10 converged them, and any other method is a single point on those. This sort of step missed our check against measurements. Against 3 measured activation energies of hydrides' and HCl's sticking on Si(001) and Ge(001), with zero-point terms added and the lowest of our mechanisms for each, r²SCAN+rVV10 was off by 0.33 eV on average (98% of their mean size), and too low in each. On the same structures the error was 0.26 eV (77%) in HSE06-D3(BJ), 0.21 eV (62%) in rev-vdW-DF2, 0.19 eV (57%) in RPBE. An apparent activation energy of sticking is only a rough measure of the saddle's energy from the gas. RPBE has no dispersion term, so can put a state that dispersion binds, as it does a large adsorbed molecule, far too high. The methods' agreement is therefore also counted without it."], "members": [{"member": "(001)-2×1, at the two atoms of one dimer (bare Ge and bare Ge)", "note": "Its own record lists a doubt.", "r²SCAN+rVV10": -0.82, "HSE06-D3(BJ)": -1.01, "rev-vdW-DF2": -0.63, "RPBE": -0.19}, {"member": "(111)-2×2 with adatoms, at an adatom and the nearest rest atom (bare Ge and bare Ge)", "note": "Its own record lists a doubt.", "r²SCAN+rVV10": -0.33, "HSE06-D3(BJ)": -0.5, "rev-vdW-DF2": -0.3, "RPBE": 0.14}], "agreement": {"margin": 0.03, "all methods but RPBE": {"on_each_member's_sign": {"agree": 2, "disagree": 0}, "on_each_pair's_order": {"agree": 1, "disagree": 0}}, "all methods": {"on_each_member's_sign": {"agree": 1, "disagree": 1}, "on_each_pair's_order": {"agree": 1, "disagree": 0}}, "HSE06-D3(BJ) against r²SCAN+rVV10": {"on_each_member's_sign": {"agree": 2, "disagree": 0}, "on_each_pair's_order": {"agree": 1, "disagree": 0}, "mean_difference": -0.18, "mean_absolute_difference_as_percent_of_the_mean_size": 31.3, "mean_absolute_difference_in_changes_between_members_as_percent_of_their_mean_size": 4.1}, "rev-vdW-DF2 against r²SCAN+rVV10": {"on_each_member's_sign": {"agree": 2, "disagree": 0}, "on_each_pair's_order": {"agree": 1, "disagree": 0}, "mean_difference": 0.11, "mean_absolute_difference_as_percent_of_the_mean_size": 19.1, "mean_absolute_difference_in_changes_between_members_as_percent_of_their_mean_size": 32.7}, "RPBE against r²SCAN+rVV10": {"on_each_member's_sign": {"agree": 1, "disagree": 1}, "on_each_pair's_order": {"agree": 1, "disagree": 0}, "mean_difference": 0.55, "mean_absolute_difference_as_percent_of_the_mean_size": 95.7, "mean_absolute_difference_in_changes_between_members_as_percent_of_their_mean_size": 32.7}}}, {"quantity": "the reaction energy, in eV", "methods_and_checks": ["Plane-wave PAW DFT on slabs in the DFT code, with no zero-point terms. A learned potential proposed the structures, r²SCAN+rVV10 converged them, and any other method is a single point on those. This sort of step missed our check against measurements. Against 3 measured activation energies of hydrides' and HCl's sticking on Si(001) and Ge(001), with zero-point terms added and the lowest of our mechanisms for each, r²SCAN+rVV10 was off by 0.33 eV on average (98% of their mean size), and too low in each. On the same structures the error was 0.26 eV (77%) in HSE06-D3(BJ), 0.21 eV (62%) in rev-vdW-DF2, 0.19 eV (57%) in RPBE. An apparent activation energy of sticking is only a rough measure of the saddle's energy from the gas. RPBE has no dispersion term, so can put a state that dispersion binds, as it does a large adsorbed molecule, far too high. The methods' agreement is therefore also counted without it."], "members": [{"member": "(001)-2×1, at the two atoms of one dimer (bare Ge and bare Ge)", "note": "Its own record lists a doubt.", "r²SCAN+rVV10": -1.97, "HSE06-D3(BJ)": -2.09, "rev-vdW-DF2": -1.59, "RPBE": -1.16}, {"member": "(111)-2×2 with adatoms, at an adatom and the nearest rest atom (bare Ge and bare Ge)", "note": "Its own record lists a doubt.", "r²SCAN+rVV10": -1.33, "HSE06-D3(BJ)": -1.48, "rev-vdW-DF2": -0.98, "RPBE": -0.79}], "agreement": {"margin": 0.03, "all methods but RPBE": {"on_each_member's_sign": {"agree": 2, "disagree": 0}, "on_each_pair's_order": {"agree": 1, "disagree": 0}}, "all methods": {"on_each_member's_sign": {"agree": 2, "disagree": 0}, "on_each_pair's_order": {"agree": 1, "disagree": 0}}, "HSE06-D3(BJ) against r²SCAN+rVV10": {"on_each_member's_sign": {"agree": 2, "disagree": 0}, "on_each_pair's_order": {"agree": 1, "disagree": 0}, "mean_difference": -0.135, "mean_absolute_difference_as_percent_of_the_mean_size": 8.2, "mean_absolute_difference_in_changes_between_members_as_percent_of_their_mean_size": 4.7}, "rev-vdW-DF2 against r²SCAN+rVV10": {"on_each_member's_sign": {"agree": 2, "disagree": 0}, "on_each_pair's_order": {"agree": 1, "disagree": 0}, "mean_difference": 0.365, "mean_absolute_difference_as_percent_of_the_mean_size": 22.1, "mean_absolute_difference_in_changes_between_members_as_percent_of_their_mean_size": 4.7}, "RPBE against r²SCAN+rVV10": {"on_each_member's_sign": {"agree": 2, "disagree": 0}, "on_each_pair's_order": {"agree": 1, "disagree": 0}, "mean_difference": 0.675, "mean_absolute_difference_as_percent_of_the_mean_size": 40.9, "mean_absolute_difference_in_changes_between_members_as_percent_of_their_mean_size": 42.2}}}]}